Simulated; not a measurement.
{"formula": "MoN", "space_group": "P-6m2", "property": "dilute substitutional solute", "of": {"solute": "Co"}, "method": {"name": "r²SCAN supercell, relaxed in a fixed cell and corrected for its strain", "program": "dft", "known_error": "In pure non-magnetic metals, plain r²SCAN missed 22 measured heats of solution by 0.13 eV on average and up to 0.5, 32 changes of volume by 0.6 Å³ and up to 3.8, with transition metals' the worst, and 18 bindings with a vacancy by 0.07 eV and up to 0.2, and all three heats at saturation were 0.3 to 0.7 eV too high; no compound was checked."}, "notes": ["One atom of Co took the place of one of Mo or N in a supercell of 64 atoms that repeats every 9.5 Å, and the atoms were relaxed in the fixed cell. Each of two unlike sites was calculated."], "caution": "The crystal's structure or ground state is in some doubt; see the notes after the results.", "structure": {"cell": {"a": 2.862, "c": 2.84}, "sites": [["Mo", "1a", 0, 0, 0], ["N", "1d", "1/3", "2/3", 0.5]], "relaxed_in": "r²SCAN", "starting_structure": "a calculated one from the Open Quantum Materials Database"}, "values": {"replaces": "Mo", "heat_of_solution_from_its_element_eV": 0.49, "chemical_potential_of_the_replaced_atom_for_that_heat_from_its_element_eV": 0.0, "heat_of_solution_at_saturation_eV": 0.49, "change_of_volume_Å3_per_solute_atom": -1.6, "solute_moment_μB": 1.8}, "ground_state": {"method": "r²SCAN", "program": "dft", "energy_above_hull_meV_per_atom": 140, "magnetic_order": "none"}, "notes_on_the_results": {"notes": ["Its heat of solution on Mo is 0.49 eV, counted from ferromagnetic fcc Co (space group Fm-3m, lower in r²SCAN than its usual form). By these energies the host lies above a mixture of other phases, and so can't grow in equilibrium. The conditions that those would set stand in for its growth, with a chemical potential, counted from the element at 0 K, of 0.00 eV for Mo. The heat would be 0.99 eV on N. None of the compounds of Co that were calculated would form first in that growth, so the heat at saturation is the same. The higher the heat at saturation, the less dissolves. The host lies 140 meV per atom above its competing phases of other formulas, and is taken as level with them for the chemical potentials, which is a convention: setting them by the host and some of those phases could move a heat by many times that much. r²SCAN puts the magnetic metal Co too low in energy beside many of its compounds, so a heat that is counted from it may be some tenths of an eV too high, above all where the solute loses its moment.", "With the Co on Mo, relaxing moves the nearest atoms: 6 N by 0.06 Å outwards. The Co ends 0.27 Å off the site, and as nearest neighbours has 6 N at 2.05 to 2.35 Å. By the cell's stress and the host's bulk modulus, each atom of Co would shrink the crystal by 1.6 Å³, or 16% of a mean atom's volume. The Co has a moment of 1.81 μB. A real solute's may fluctuate or be screened, which this calculation can't show, and its size and heat depend on it. The cell has a net moment of 1.88 μB, along the solute's.", "On N the Co would change the volume by +6.8 Å³, has next to no moment, and has 6 Mo at 2.28 Å.", "No site between the atoms was calculated. Each cell was relaxed again after the Co had been pushed 0.3 Å off its place, so that no symmetry could hold it. That gained no more than 0.02 eV. A lower form may still have been missed. Zero-point motion and the entropy of vibrations are left out.", "The remaining notes are on the crystal's structure and ground state.", "Another structure of this formula, a measured one (COD 1532798) in space group P6_3mc, lies 107 meV per atom below the crystal."]}, "run_times": {"this_property": ["Choice of a supercell: 4 s on 16 vCPUs (AMD EPYC).", "r²SCAN single point (2 atoms, 6,912 k-points): 7 s on 4 vCPUs (Intel Xeon 6975P-C).", "r²SCAN single point, 2 runs (2 atoms, 6,912 k-points): 12 to 14 s each on 4 vCPUs (AMD EPYC).", "r²SCAN single point, 4 runs (64 atoms): from 46 s (3×3×3 k-mesh, spin-polarised) to 3.5 min (6×6×6 k-mesh, spin-polarised) on 16 vCPUs (AMD EPYC), summing to 6.0 min.", "r²SCAN relaxation in a fixed cell, 9 runs (64 atoms, 3×3×3 k-mesh): from 24 s (4 steps) to 3.0 min (spin-polarised, 7 steps) on 16 vCPUs (AMD EPYC), summing to 11 min.", "Together these used 4.7 vCPU-hours.", "Its runs, timed or not, include those on the perfect crystal, but not any shared ones behind its elements' energies and its competing phases."]}}